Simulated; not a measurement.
{"formula": "PbSnF4", "space_group": "P4/nmm", "property": "orbital make-up of the electronic states", "method": {"name": "r²SCAN+rVV10, with Löwdin's projections of the states", "program": "our DFT code", "known_error": "In our tests on 61 crystals, our DFT code and VASP agreed within 0.05 eV on a centre and 1 point on a share nine times in ten, but another choice of orbitals often changes a share by 10 to 60% of itself, and typically moves a centre by 0.1 eV, or by 0.3 for an early metal's d and 0.7 for a metal's p."}, "notes": ["Our DFT code projects the states on free atoms' orbitals, made orthogonal by Löwdin's method, and our own script averages over energy, so counts and shares are approximate.", "A shell's centre is the mean energy of the middle 80% of its filled states, over all its element's atoms, and its marks are the means around their 10% and 90% points. Its count includes its share of the bonds, so a formally empty shell has one too.", "What a shell has below the lowest energy that is counted, as in the 2s bands of N, O and F, is left out, so its count can be short.", "Energies are from the valence-band top, and states are counted down to −12 eV, or −17 for Pb 6s and Sn 5s. A shell may have gaps between its marks, so its centre is a mean and needn't be a level. Weight in a distant band can pull a mark far out, and the centre too.", "The shares of the highest filled and the lowest empty state are means over any states that are degenerate with them. Those within 0.3 eV can differ, since a flatter band nearby can outweigh that state.", "The rest of the states lies in shells that aren't named, such as most elements' outer s, or in no orbital, as between the atoms.", "These states are calculated without spin–orbit coupling, which would split Pb 6p and Sn 5p.", "The remaining notes are on the crystal's structure and ground state.", "Without spin–orbit coupling, the gap in r²SCAN+rVV10 of a halide of Tl or Pb is typically about 10% too narrow.", "With spin–orbit coupling a gap in r²SCAN+rVV10 is usually too narrow, so it needn't be nearer the real one than the gap without."], "structure": {"origin_choice": 2, "cell": {"a": 4.263, "c": 10.314}, "sites": [["Pb", "2c", 0.25, 0.25, 0.125], ["Sn", "2c", 0.25, 0.25, 0.6267], ["F", "2a", 0.75, 0.25, 0], ["F", "2c", 0.25, 0.25, 0.829], ["F", "4f", 0.75, 0.25, 0.3078]], "relaxed_in": "r²SCAN+rVV10", "starting_structure": "a calculated one from the Materials Project"}, "values": {"filled_shells": {"Pb 6s": {"electrons_per_atom": 1.9, "centre_eV": -5.75, "lower_mark_eV": -7.8, "upper_mark_eV": -2.0}, "Pb 6p": {"electrons_per_atom": 0.7, "centre_eV": -4.67, "lower_mark_eV": -5.4, "upper_mark_eV": -2.7}, "Sn 5s": {"electrons_per_atom": 1.6, "centre_eV": -3.2, "lower_mark_eV": -7.7, "upper_mark_eV": -0.1}, "Sn 5p": {"electrons_per_atom": 1.0, "centre_eV": -3.31, "lower_mark_eV": -6.1, "upper_mark_eV": -0.2}, "F 2p": {"electrons_per_atom": 5.6, "centre_eV": -4.01, "lower_mark_eV": -6.2, "upper_mark_eV": -2.4}}, "shares_within_0.3_eV_of_the_valence_band_top_percent": {"Sn 5s": 53, "F 2p": 29, "Sn 5p": 15, "Pb 6p": 1, "the rest": 1}, "shares_within_0.3_eV_of_the_conduction_band_bottom_percent": {"Sn 5p": 60, "Pb 6p": 18, "F 2p": 9, "Sn 5s": 1, "the rest": 12}, "shares_of_the_highest_filled_state_percent": {"Sn 5s": 57, "F 2p": 29, "Sn 5p": 12, "Pb 6p": 1, "the rest": 1}, "shares_of_the_lowest_empty_state_percent": {"Sn 5p": 67, "Pb 6p": 11, "F 2p": 10, "the rest": 13}}, "ground_state": {"method": "r²SCAN+rVV10", "program": "our DFT code", "energy_above_hull_meV_per_atom": 0, "magnetic_order": "none"}, "run_times": {"this_property": ["Our DFT code, r²SCAN+rVV10 single point with density of states (12 atoms, 108 k-points, 1,014-point k-mesh for the density of states): 11 s on 16 vCPUs (AMD EPYC)."]}}